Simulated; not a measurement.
{"formula": "CsAcS2", "space_group": "R-3m", "property": "relaxed structure and formation energy", "method": {"name": "r²SCAN+rVV10", "program": "dft", "known_error": "On compounds with a large volume per atom in our tests, it missed measured formation enthalpies by 0.06 eV per atom and volumes by 1.7% on average."}, "notes": ["A learned potential took the relaxation's first steps, and DFT finished it. No distortion of lower symmetry was looked for, except any that an order of spins or orbitals brings, so the crystal may be unstable against one.", "The values with spin–orbit coupling rest on a further run, with no atom moved. All the others leave it out.", "The hull is built from a list of measured and predicted phases of these elements, in the same method. Most of those were relaxed by a learned potential and then loosely by DFT, which in a few left the potential's cell as it was.", "The formation energy is relative to bcc Cs, fcc Ac and orthorhombic S₈.", "Actinium has no stable isotope, so this crystal is radioactive.", "The gap in r²SCAN+rVV10 is typically 20 to 30% too narrow, by our tests."], "caution": "Some of these results are doubtful; see the notes after them.", "structure": {"cell": {"a": 4.453, "c": 24.172}, "sites": [["Cs", "3a", 0, 0, 0], ["Ac", "3b", 0, 0, 0.5], ["S", "6c", 0, 0, 0.2316]], "relaxed_in": "r²SCAN+rVV10", "before_relaxation": {"source": "a calculated one from the Open Quantum Materials Database", "space_group": "R-3m", "cell": {"a": 4.485, "c": 24.318}, "sites": [["Cs", "3a", 0, 0, 0], ["Ac", "3b", 0, 0, 0.5], ["S", "6c", 0, 0, 0.2306]]}}, "values": {"formation_energy_eV_per_atom": -2.191, "energy_above_hull_meV_per_atom": 0, "cohesive_energy_eV_per_atom": 4.88, "band_gap_eV": 2.95, "gap_is_direct": false, "least_direct_gap_eV": 3.04, "density_g_per_cm3": 5.09, "volume_Å3_per_atom": 34.6, "magnetic_order": "none", "formation_energy_with_spin_orbit_eV_per_atom": -2.189, "band_gap_with_spin_orbit_eV": 2.9, "least_direct_gap_with_spin_orbit_eV": 2.9, "dimensions_of_bonding": 3, "is_polar": false, "nearest_neighbours_Å": {"Ac–S": 3.01, "Cs–S": 3.56}, "neighbours": {"Cs": "6 S at 3.56 Å [CsS₆ octahedron, angles 77 to 103°]", "Ac": "6 S at 3.01 Å [AcS₆ octahedron, angles 85 to 95°]", "S": "3 Ac at 3.01 Å and 3 Cs at 3.56 Å"}, "lowest_mixture_of_other_formulas": [{"formula": "Ac2S3", "space_group": "Pnma", "share_of_atoms": 0.625, "formation_energy_eV_per_atom": -2.557, "structure_is_by_analogy": true}, {"formula": "Cs2S", "space_group": "Pnma", "share_of_atoms": 0.375, "formation_energy_eV_per_atom": -1.279, "structure_is_from": "the Materials Project"}], "energy_above_that_mixture_meV_per_atom": -114}, "notes_on_the_results": {"notes": ["Through its 6 S, Ac shares edges with 6 Ac. That count leaves out Cs.", "Another structure of this formula, one built by analogy with a form of CsPrS₂, in space group P6_3/mmc, lies 1 meV per atom below the crystal, which counts as a tie, and has nearly the same volume.", "The relaxed crystal is itself among the listed phases, one built by analogy with a form of CsLaS₂.", "No moments survive from a start with parallel spins.", "The band gap is indirect, from a point near k = (0.26, 0, 1) to the zone-boundary point k = (0, 0.5, 1). The least direct gap lies at the zone-boundary point k = (0, 0.5, 1). Here k is in the reciprocal axes of the conventional cell."]}, "run_times": {"relaxation_and_ground_state": ["The learned potential PET-MAD, first guess at the structure, which DFT may not use (4 atoms): 12 s on 4 vCPUs (AMD EPYC).", "r²SCAN+rVV10 single point, 3 runs (4 atoms): from 9 s (49 k-points) to 18 s (64 k-points, spin-polarised) on 4 vCPUs (Intel Xeon), summing to 42 s.", "r²SCAN+rVV10 relaxation (4 atoms, 64 k-points, 5 steps): 34 s on 4 vCPUs (Intel Xeon).", "r²SCAN+rVV10 single point with band energies, 3 runs (4 atoms, 64 k-points): from 9 s (bands at 52 k-points) to 10 s (bands at 23 k-points) on 4 vCPUs (Intel Xeon), summing to 28 s.", "r²SCAN+rVV10+SOC single point with band energies (4 atoms, 49 k-points, bands at 10 k-points): 30 s on 4 vCPUs (Intel Xeon).", "Together these used 9.7 vCPU-minutes."]}}